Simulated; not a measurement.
{"formula": "KV2Br8", "space_group": "C2/m", "property": "electric field gradients and quadrupole couplings", "method": {"name": "r²SCAN+U+rVV10 (U = 1 eV on V)", "program": "dft", "known_error": "In our tests on 74 crystals, none a known magnet or with a U, 83 quadrupole couplings lay typically 10% from the measured ones, but small ones can be far off, and in four salts with nearly degenerate d orbitals Fe's Mössbauer splittings were mostly 1.6 to 3 times too large."}, "notes": ["The gradients are for atoms at rest. Vzz is the tensor's principal value of largest size. A coupling is the size of eQVzz/h, for the isotope's tabulated quadrupole moment Q (Stone, IAEA, INDC(NDS)-0833, 2021). A site's number counts its element's sites in the structure's order.", "The gradients are those of the magnetic state, whose order, uneven filling of the orbitals or slight distortion can give a site a gradient or an asymmetry that the structure's symmetry forbids. Where it makes a site's atoms differ, the largest is given. An NQR line leaves out the hyperfine field of that order, which would split it.", "The remaining notes are on the crystal's structure and ground state.", "r²SCAN+U+rVV10 can choose the wrong magnetic order, or give one to a crystal that really has none."], "caution": "Some of these results are doubtful; see the notes after them.", "structure": {"cell": {"a": 13.236, "b": 7.452, "c": 8.162, "beta": 106.41}, "sites": [["K", "2a", 0, 0, 0], ["V", "4i", 0.2036, 0, 0.6884], ["Br", "4i", 0.1577, 0, 0.3907], ["Br", "4i", 0.3857, 0, 0.8047], ["Br", "8j", 0.1319, 0.2515, 0.7849]], "relaxed_in": "r²SCAN+U+rVV10 (U = 1 eV on V)", "starting_structure": "a calculated one from the Alexandria database"}, "values": {"sites": {"K": {"Vzz_1e21_V_per_m2": -1.28, "asymmetry": 0.2, "isotope": "39K", "quadrupole_coupling_size_MHz": 1.87, "highest_NQR_line_MHz": 0.941}, "V": {"Vzz_1e21_V_per_m2": -3.9, "asymmetry": 0.24, "isotope": "51V", "quadrupole_coupling_size_MHz": 4.9, "highest_NQR_line_MHz": 1.04}, "Br1": {"Vzz_1e21_V_per_m2": 19.0, "asymmetry": 0.39, "Vzz_axis": "towards a neighbouring V", "isotope": "79Br", "quadrupole_coupling_size_MHz": 142, "highest_NQR_line_MHz": 72.8}, "Br2": {"Vzz_1e21_V_per_m2": 17.6, "asymmetry": 0.6, "Vzz_axis": "towards a neighbouring V", "isotope": "79Br", "quadrupole_coupling_size_MHz": 131, "highest_NQR_line_MHz": 69.3}, "Br3": {"Vzz_1e21_V_per_m2": 17.7, "asymmetry": 0.37, "Vzz_axis": "towards a neighbouring V", "isotope": "79Br", "quadrupole_coupling_size_MHz": 132, "highest_NQR_line_MHz": 67.6}}}, "ground_state": {"method": "r²SCAN+U+rVV10", "program": "dft", "energy_above_hull_meV_per_atom": 110, "magnetic_order": "ferromagnetic"}, "notes_on_the_results": {"notes": ["By Löwdin's projections, Br1's p orbital along the axis of Vzz holds 1.67 electrons, and the two across it 1.88 each on average; Br2's p orbital along the axis of Vzz holds 1.65 electrons, and the two across it 1.86 each on average; Br3's p orbital along the axis of Vzz holds 1.65 electrons, and the two across it 1.87 each on average. These counts move charge from anions to cations, so they compare only between sites with like neighbours, and to about 0.03 electron. In our tests such counts followed large changes of a gradient, but not always those of about 10%.", "At K and V, a coarser mesh of k-points may change the gradient by up to a quarter, or by 0.04 × 10²¹ V/m² where it is small.", "The remaining notes are on the crystal's structure and ground state.", "The crystal's relaxation moved far from the starting structure.", "The electrons with a U may settle in several states, and this is the lowest that a search found in this cell.", "The ground state's Fermi level lies about 0.2 eV below a gap of about 1.2 eV, with 1 hole between them for every 11 atoms.", "The crystal comes out as a metal with its U, which suits insulators: a U favours moments, and an order of charges or orbitals that would open a gap can be missed."]}, "run_times": {"this_property": ["r²SCAN+U+rVV10 single point with electric field gradients, 2 runs (11 atoms, spin-polarised): 75 s (240 k-points) and 1.9 min (540 k-points) on 16 vCPUs (Intel Xeon).", "r²SCAN+U+rVV10 single point (11 atoms, 240 k-points, spin-polarised): 90 s on 16 vCPUs (Intel Xeon).", "Together these used 74 vCPU-minutes."]}}